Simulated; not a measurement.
{"formula": "Ba4Hg3Tl", "space_group": "I4/mmm", "property": "Bader charges", "method": {"name": "r²SCAN, with Bader's analysis of the density", "program": "our DFT code", "known_error": "In our tests on over 100 crystals, our DFT code's and VASP's mean charges of an element differed by 0.01 e in the median, and by about 0.3 e at most, in perchlorates, where our DFT code's match a calculation with all the electrons."}, "notes": ["Sites are numbered by element in the order of the structure's list, and are given only where an element's atoms differ by 0.05 e or more.", "A Bader charge is not an oxidation state: in a salt it's usually smaller, and in an alloy it also counts how the atoms share the space.", "Our own script averages the atoms' charges, and gives any maximum of the density on a bond between two like atoms of a non-metal or metalloid to those atoms.", "Electrons between the atoms, as in an electride, count as an atom's unless the density has a maximum there.", "The values leave out spin–orbit coupling."], "values": {"mean_charges_e": {"Ba": 1.14, "Hg": -1.1, "Tl": -1.25}, "charges_of_unlike_sites_e": {"Hg1": -1.05, "Hg2": -1.13}, "mean_basin_volumes_Å3": {"Ba": 30.8, "Hg": 41.9, "Tl": 45.3}}, "structure": {"cell": {"a": 5.93, "c": 16.735}, "sites": [["Ba", "8g", 0, 0.5, 0.1262], ["Hg", "2a", 0, 0, 0], ["Hg", "4e", 0, 0, 0.2509], ["Tl", "2b", 0, 0, 0.5]], "relaxed_in": "r²SCAN", "starting_structure": "a calculated one from the Alexandria database"}, "ground_state": {"method": "r²SCAN", "program": "our DFT code", "energy_above_hull_meV_per_atom": 1, "magnetic_order": "none"}, "run_times": {"this_property": ["Our DFT code, r²SCAN single point with Bader charges (8 atoms, 288 k-points): 22 s on 4 vCPUs (Intel Xeon)."]}}